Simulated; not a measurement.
{"formula": "Ba2YbNbO6", "space_group": "Fm-3m", "property": "Bader charges", "method": {"name": "r²SCAN, with Bader's analysis of the density", "program": "our DFT code", "known_error": "In our tests on over 100 crystals, our DFT code's and VASP's mean charges of an element differed by 0.01 e in the median, and by about 0.3 e at most, in perchlorates, where our DFT code's match a calculation with all the electrons."}, "notes": ["A Bader charge is not an oxidation state: in a salt it's usually smaller, and in an alloy it also counts how the atoms share the space.", "Our own script averages the atoms' charges, and gives any maximum of the density on a bond between two like atoms of a non-metal or metalloid to those atoms.", "The values leave out spin–orbit coupling.", "The remaining notes are on the crystal's structure and ground state.", "r²SCAN binds trivalent Yb too weakly, by about 0.6 eV for each Yb atom beyond its usual error, and divalent YbCl₂ by 0.4, in our tests against measurement. It also puts Yb's filled 4f levels too high, which narrows the gap of a compound of divalent Yb or closes it.", "Beside the open 4f shell of trivalent Ce, Eu or Yb, the gap in r²SCAN usually opens at the 4f levels, and was 4 to 8 times too narrow in our tests on five oxides.", "With spin–orbit coupling a gap in r²SCAN is usually too narrow, so it needn't be nearer the real one than the gap without.", "r²SCAN can choose the wrong magnetic order, or give one to a crystal that really has none."], "caution": "The crystal's structure or ground state is in some doubt; see the notes after the results.", "structure": {"cell": {"a": 8.4}, "sites": [["Ba", "8c", 0.25, 0.25, 0.25], ["Yb", "4a", 0, 0, 0], ["Nb", "4b", 0.5, 0.5, 0.5], ["O", "24e", 0.2624, 0, 0]], "relaxed_in": "r²SCAN", "starting_structure": "a calculated one from the Materials Project"}, "values": {"mean_charges_e": {"Ba": 1.59, "Yb": 2.13, "Nb": 2.86, "O": -1.36}, "mean_basin_volumes_Å3": {"Ba": 22.7, "Yb": 11.7, "Nb": 8.8, "O": 13.7}}, "ground_state": {"method": "r²SCAN", "program": "our DFT code", "energy_above_hull_meV_per_atom": 0, "magnetic_order": "ferromagnetic", "kind_of_order_is_decided_in_this_method": false}, "notes_on_the_results": {"notes": ["The remaining notes are on the crystal's structure and ground state.", "A distortion to a lower symmetry strains the crystal by up to 0.2%, which is averaged out in the structure that is given."]}, "run_times": {"this_property": ["Our DFT code, r²SCAN single point with Bader charges (10 atoms, 7×7×7 k-mesh, spin-polarised): 64 s on 4 vCPUs (AMD EPYC)."]}}